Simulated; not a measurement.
{"formula": "Fe2RuZnC", "space_group": "P4/mmm", "property": "relaxed structure and formation energy", "method": {"name": "r²SCAN", "program": "dft", "known_error": "On magnetic metals in our tests, it missed measured formation enthalpies by 0.08 eV per atom and volumes by 2% on average. Its competing phases and elements may have used any of our builds. Put on one zero, their energies agreed within 0.13 meV per atom in nine of ten, but about one magnetic run in fifty ended in another state."}, "notes": ["A learned potential took the relaxation's first steps, and DFT finished it. No distortion of lower symmetry was looked for, except any that an order of spins or orbitals brings, so the crystal may be unstable against one.", "The hull is built from a list of measured and predicted phases of these elements, in the same method. Most of those were relaxed by a learned potential and then loosely by DFT, which in a few left the potential's cell as it was.", "In our tests the cohesive energies of 22 transition metals missed by 0.4 eV per atom on average, and a compound carries its elements' errors in proportion.", "The states at the Fermi level are averaged over about 0.1 eV.", "Our list of phases has no other structure of this formula, so none was compared.", "r²SCAN puts the magnetic metals Cr, Fe and Co too low in energy beside many of their compounds, so one that has been made can seem unstable, most of all where that element is among its competing phases. In our tests, the formation energies of CoSb, Co₂P, Zr₂Co, HfCo₂, FeGe, FeSi and Cr₃Si lay about 0.1 to 0.2 eV per atom above measured ones, but those of Pt's alloys with Cr or Fe (CrPt₃, FePt, FePt₃ and Fe₃Pt) lay about as far below.", "r²SCAN can give a metal moments that are too large, or that the real one lacks, and can choose the wrong order."], "caution": "Some of these results are doubtful; see the notes after them.", "values": {"formation_energy_eV_per_atom": 0.088, "energy_above_hull_meV_per_atom": 135, "cohesive_energy_eV_per_atom": 4.85, "band_gap_eV": 0.0, "states_at_fermi_level_per_eV_per_atom": 0.54, "unenhanced_sommerfeld_coefficient_mJ_per_K2_per_mol_of_atoms": 1.26, "density_g_per_cm3": 8.24, "volume_Å3_per_atom": 11.7, "magnetic_order": "antiferromagnetic", "kind_of_order_is_decided_in_this_method": true, "net_moment_μB_per_formula_unit": 0.0, "dimensions_of_bonding": 3, "is_polar": false, "nearest_neighbours_Å": {"Fe–C": 1.91, "Ru–C": 2.0, "Ru–Zn": 2.7}, "neighbours": {"Fe": "2 C at 1.91 Å (180° apart), 4 Fe at 2.70 Å, 4 Ru at 2.77 Å and 4 Zn at 2.77 Å", "Ru": "2 C at 2.00 Å (180° apart), 4 Zn at 2.70 Å and 8 Fe at 2.77 Å", "Zn": "4 Ru at 2.70 Å and 8 Fe at 2.77 Å [cuboctahedron]", "C": "4 Fe at 1.91 Å and 2 Ru at 2.00 Å [CFe₄Ru₂ octahedron]"}, "shortest_distances_of_other_pairs_Å": {"Ru–Ru": 3.82, "Zn–Zn": 3.82}, "lowest_mixture_of_other_formulas": [{"formula": "Fe", "share_of_atoms": 0.4}, {"formula": "RuZn3", "space_group": "I4/mmm", "share_of_atoms": 0.267, "formation_energy_eV_per_atom": -0.175, "structure_is_from": "the Materials Project"}, {"formula": "C", "share_of_atoms": 0.2}, {"formula": "Ru", "share_of_atoms": 0.133}], "energy_above_that_mixture_meV_per_atom": 135}, "structure": {"cell": {"a": 3.822, "c": 4.006}, "sites": [["Fe", "2e", 0, 0.5, 0.5], ["Ru", "1a", 0, 0, 0], ["Zn", "1c", 0.5, 0.5, 0], ["C", "1b", 0, 0, 0.5]], "relaxed_in": "r²SCAN", "before_relaxation": {"source": "a calculated one from the Alexandria database", "space_group": "P4/mmm", "cell": {"a": 3.816, "c": 4.025}, "sites": [["Fe", "2e", 0, 0.5, 0.5], ["Ru", "1a", 0, 0, 0], ["Zn", "1c", 0.5, 0.5, 0], ["C", "1b", 0, 0, 0.5]]}}, "notes_on_the_results": {"notes": ["The formation energy is relative to ferromagnetic bcc Fe, hcp Ru, hcp Zn and graphite.", "In its magnetic order, a distortion shifts atoms by up to 0.02 Å, which is averaged out in the structure that is given."]}, "run_times": {"relaxation_and_ground_state": ["The learned potential PET-OMat, first guess at the structure, which DFT may not use (5 atoms): 12 s on 4 vCPUs (AMD EPYC).", "r²SCAN single point, 19 runs: from 5 s (5 atoms, 588 k-points, light settings) to 43 s (20 atoms, 160 k-points, spin-polarised, light settings) on 4 vCPUs, summing to 4.0 min.", "r²SCAN single point, 5 runs (spin-polarised): from 14 s (20 atoms, 192 k-points, light settings) to 41 s (20 atoms, 384 k-points) on 16 vCPUs (Intel Xeon), summing to 2.0 min.", "r²SCAN relaxation (5 atoms, 640 k-points, spin-polarised, 7 steps): 37 s on 4 vCPUs (Intel Xeon).", "r²SCAN relaxation, 3 runs (spin-polarised): from 12 s to 47 s (both of those: 20 atoms, 192 k-points, 5 steps) on 16 vCPUs, summing to 75 s.", "r²SCAN single point (10 atoms, 294 k-points, spin-polarised, light settings): 24 s on 4 vCPUs (Intel Xeon).", "r²SCAN single point with band energies (20 atoms, 384 k-points, bands at 94 k-points, spin-polarised): 21 s on 16 vCPUs (AMD EPYC).", "Together these used 78 vCPU-minutes."]}}